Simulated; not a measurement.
{"material": "GdSi on β-Ga₂O₃(100)", "family": "contacts to zinc oxide and gallium oxide", "design": {"semiconductor": "beta-Ga2O3", "face": "(100)", "contact": "GdSi"}, "name": "GdSi on β-Ga₂O₃(100)", "semiconductor": "beta-Ga2O3", "semiconductor_face": "(100)", "contact": "GdSi", "contact_structure": "FeB type", "contact_space_group": "Pnma", "spin": "none, so any magnetic order is left out", "terminating_element": null, "segregated_element": null, "method": "Periodic cells of alternating semiconductor and contact, each with two interfaces and its own orientation of the contact, which takes the strain. The learned potential PET-MAD chose each cell's endings and arrangement. Our DFT code then relaxed all but the semiconductor's middle in r²SCAN (PAW, 480 eV). A barrier joins r²SCAN's Fermi level to the bulk's HSE06 band edges through the electrostatic potential in that middle. It and the interface energy are means of the cell's two interfaces. The interface energy is against the bulk semiconductor and the strained contact, whose strain energy is the learned potential's, at the chemical potentials given, which are in the middle of any range that is left free, and against the pure element for any added atoms. That with no reservoir has each cell at the potentials that favour it least, of those that the two crystals allow. A relaxation has settled once its forces are under 0.12 eV/Å and the next step promises under 0.03 eV, or once they are under 0.35 eV/Å and two steps have gained under 0.03 eV.", "check_against_measurements": {"summary": "This method failed its comparison with measurements on such contacts. Against published electron barriers of 28 contacts on ZnO and β-Ga₂O₃, it was 0.57 eV off (root mean square), and 0.28 eV too low on average. The difference between two contacts was 0.75 eV off, which is worse than the 0.25 eV of predicting none, as it makes barriers vary with the metal far more than measured ones do. Compounds and interface energies are unchecked. That comparison came before the search was made to favour stoichiometric faces, and a rerun of most of its cases was still worse than predicting none. The calculated gaps of ZnO and β-Ga₂O₃ are only 2.50 and 4.19 eV, against a measured 3.35 (as quoted in Allen's thesis, University of Canterbury, 2008) and 4.88 (as quoted by Mock et al., Physical Review B 96, 245205, 2017), so hole barriers are probably too low. So these values are this method's, and aren't known to be a real contact's.", "properties": {}}, "known_limit": "Where our DFT code holds a lanthanide's 4f shell in the core, it uses pslibrary's PAW files with an added f projector. That projector was set by agreement with VASP, so a repeat in VASP isn't wholly independent.", "notes": ["the 4f electrons of Gd are held in the core, as for a trivalent atom", "every interface is clean and at 0 K; the search lets the outer 3 to 4 Å of each crystal mix, which for a reactive metal can take up most or all of the contact, as that may be only 11 Å thick", "the search is short and can miss the lowest arrangement, and the barriers have no image lowering or band bending", "the k-mesh is shifted to leave out the zone's centre, so states at a band's very edge aren't sampled; a negative barrier means that the Fermi level lies in the band, and its size is rough", "the learned potential was given Y in place of Gd", "in choosing the cells, any more or less O than a stoichiometric face has was priced at whichever end of the semiconductor's range of chemical potentials favours it least"], "caution": "Some of these results are doubtful; see the notes after them.", "electron_barrier_eV": 0.01, "hole_barrier_eV": 4.18, "hse06_band_gap_eV": 4.19, "interface_energy_J_per_m2": -2.9, "interface_energy_with_no_reservoir_J_per_m2": -0.7, "values_are": "means over the cells", "cells_without_a_result": 0, "barrier_standard_error_eV": 0.19, "barrier_standard_error_is": "from the 0.27 eV by which such a contact's cells usually scatter", "chemical_potentials_against_the_elements_eV": {"Ga": -2.61, "O": -1.74, "Gd": -0.91, "Si": -0.91}, "cells": [{"contact_face": "(100)", "contact_strains_percent": [5.0, 0.9], "area_angstrom2": 70.6, "formula": "Ga71Gd32O113Si24", "electron_barrier_eV": 0.02, "hole_barrier_eV": 4.16, "interface_energy_J_per_m2": -2.75, "k_mesh": [6, 2, 1], "largest_force_eV_per_angstrom": 0.085, "relaxation_settled": true, "thickest_mixed_layer_angstrom": 3.4, "contact_atoms": 56, "contact_atoms_over_3.6_angstrom_from_the_semiconductors": 29, "structure_from_the_learned_potential": {"lattice_angstrom": [[0.0, 5.808, 0.0], [-12.153, 0.0, 0.0], [0.113, -0.654, 46.874]], "species": ["Si", "Si", "Si", "Si", "Si", "Si", "O", "Gd", "Gd", "Gd", "O", "Gd", "O", "O", "O", "Gd", "O", "Gd", "O", "Ga", "Ga", "O", "Ga", "O", "O", "Ga", "O", "O", "O", "O", "O", "O", "Ga", "Ga", "O", "Ga", "Ga", "Ga", "Ga", "Ga", "O", "O", "O", "O", "O", "O", "O", "O", "Ga", "Ga", "Ga", "Ga", "Ga", "Ga", "Ga", "Ga", "O", "O", "O", "O", "O", "O", "O", "O", "O", "O", "O", "O", "O", "O", "O", "O", "Ga", "Ga", "Ga", "Ga", "Ga", "Ga", "Ga", "Ga", "O", "O", "O", "O", "O", "O", "O", "O", "Ga", "Ga", "Ga", "Ga", "Ga", "Ga", "Ga", "Ga", "O", "O", "O", "O", "O", "O", "O", "O", "O", "O", "O", "O", "O", "O", "O", "O", "Ga", "Ga", "Ga", "Ga", "Ga", "Ga", "Ga", "Ga", "O", "O", "O", "O", "O", "O", "O", "O", "Ga", "Ga", "Ga", "Ga", "Ga", "Ga", "Ga", "Ga", "O", "O", "O", "O", "O", "O", "O", "O", "O", "O", "O", "O", "O", "O", "O", "Ga", "Ga", "O", "Ga", "Ga", "Ga", "Ga", "Ga", "Ga", "O", "O", "O", "O", "O", "O", "O", "O", "Ga", "Ga", "Ga", "Ga", "Ga", "Ga", "O", "O", "O", "O", "Ga", "O", "Ga", "O", "O", "O", "O", "Gd", "O", "Gd", "Gd", "O", "O", "Ga", "Ga", "Ga", "O", "O", "O", "Gd", "O", "Gd", "Ga", "Gd", "Gd", "Gd", "Si", "Si", "Si", "Si", "Si", "Si", "Gd", "Gd", "Gd", "Gd", "Gd", "Gd", "Si", "Si", "Si", "Si", "Si", "Si", "Gd", "Gd", "Gd", "Gd", "Gd", "Gd", "Si", "Si", "Si", "Si", "Si", "Si", "Gd", "Gd", "Gd", "Gd", "Gd", "Gd"], "cartesian_positions_angstrom": [[-2.06, 3.196, -17.274], [-6.171, 2.944, -17.293], [-10.1, 2.924, -17.114], [-11.976, 4.404, -16.685], [-4.26, 4.271, -16.588], [-8.091, 4.293, -16.54], [-2.084, 0.466, -15.992], [-4.117, 1.369, -15.664], [-0.194, 1.538, -15.588], [-8.25, 1.695, -14.892], [-6.262, 0.808, -14.472], [-2.0, 4.58, -14.472], [-9.184, 0.1, -13.771], [-0.504, 2.921, -13.76], [-0.483, 0.206, -13.665], [-10.828, 4.5, -13.578], [-3.268, 0.796, -13.626], [-7.42, 4.693, -13.421], [-9.026, 3.108, -13.188], [-1.667, 1.62, -12.994], [-5.135, 0.971, -12.86], [-3.017, 3.334, -12.812], [-4.623, 4.303, -12.771], [-5.88, 2.853, -12.794], [-10.75, 4.374, -11.255], [-9.087, 2.823, -11.15], [-7.591, 4.268, -11.12], [-10.71, 1.74, -11.111], [-1.504, 1.611, -11.108], [-7.598, 1.55, -11.085], [-4.529, 1.541, -11.013], [-1.438, 4.21, -10.892], [-6.152, 2.839, -10.814], [-2.986, 3.011, -10.785], [-4.543, 4.196, -10.799], [-12.088, 3.032, -10.697], [-10.644, 0.124, -10.15], [-7.632, 0.004, -10.036], [-1.487, 0.017, -10.003], [-4.556, 0.034, -9.891], [-9.172, 0.037, -9.081], [-9.127, 2.917, -9.087], [-12.107, 0.099, -9.045], [-6.128, 0.054, -9.001], [-2.99, 0.082, -8.989], [-6.092, 2.876, -8.941], [-3.015, 2.859, -8.9], [-12.139, 2.897, -8.858], [-7.652, 2.913, -7.934], [-10.559, 2.928, -7.888], [-4.57, 2.919, -7.863], [-1.515, 2.932, -7.799], [-9.123, 5.755, -7.055], [-12.122, 5.757, -7.045], [-6.109, 5.74, -7.035], [-3.032, 5.757, -7.018], [-4.561, 4.557, -7.073], [-7.625, 4.528, -7.074], [-10.618, 4.536, -7.031], [-1.503, 4.567, -7.025], [-7.624, 1.345, -6.938], [-10.61, 1.347, -6.924], [-4.563, 1.336, -6.916], [-1.505, 1.336, -6.89], [-3.047, 0.15, -5.073], [0.012, 0.151, -5.08], [-9.107, 0.149, -5.082], [-6.086, 0.145, -5.089], [-3.038, 2.77, -4.931], [0.0, 2.77, -4.931], [-9.115, 2.77, -4.931], [-6.076, 2.77, -4.931], [-1.519, 1.561, -4.864], [-10.634, 1.561, -4.864], [-7.596, 1.561, -4.864], [-4.557, 1.561, -4.864], [-3.038, 4.38, -4.054], [0.0, 4.38, -4.054], [-9.115, 4.38, -4.054], [-6.076, 4.38, -4.054], [-1.519, 4.423, -3.02], [-10.634, 4.423, -3.02], [-7.596, 4.423, -3.02], [-4.557, 4.423, -3.02], [-1.519, 1.426, -2.931], [-10.634, 1.426, -2.931], [-7.596, 1.426, -2.931], [-4.557, 1.426, -2.931], [0.0, 1.469, -1.897], [-9.115, 1.469, -1.897], [-6.076, 1.469, -1.897], [-3.038, 1.469, -1.897], [-1.519, 4.288, -1.087], [-10.634, 4.288, -1.087], [-7.596, 4.288, -1.087], [-4.557, 4.288, -1.087], [0.0, 3.079, -1.02], [-9.115, 3.079, -1.02], [-6.076, 3.079, -1.02], [-3.038, 3.079, -1.02], [0.0, 5.69, -0.913], [-9.115, 5.69, -0.913], [-6.076, 5.69, -0.913], [-3.038, 5.69, -0.913], [-1.519, 4.504, 0.913], [-10.634, 4.504, 0.913], [-7.596, 4.504, 0.913], [-4.557, 4.504, 0.913], [-1.519, 1.308, 1.02], [-10.634, 1.308, 1.02], [-7.596, 1.308, 1.02], [-4.557, 1.308, 1.02], [0.0, 0.099, 1.087], [-9.115, 0.099, 1.087], [-6.076, 0.099, 1.087], [-3.038, 0.099, 1.087], [-1.519, 2.918, 1.897], [-10.634, 2.918, 1.897], [-7.596, 2.918, 1.897], [-4.557, 2.918, 1.897], [0.0, 2.961, 2.931], [-9.115, 2.961, 2.931], [-6.076, 2.961, 2.931], [-3.038, 2.961, 2.931], [0.0, 5.772, 3.02], [-9.115, 5.772, 3.02], [-6.076, 5.772, 3.02], [-3.038, 5.772, 3.02], [-10.634, 0.006, 4.054], [-7.596, 0.006, 4.054], [-4.557, 0.006, 4.054], [-1.519, 0.006, 4.054], [0.0, 2.826, 4.864], [-9.115, 2.826, 4.864], [-6.076, 2.826, 4.864], [-3.038, 2.826, 4.864], [-10.634, 1.616, 4.931], [-7.596, 1.616, 4.931], [-4.557, 1.616, 4.931], [-1.519, 1.616, 4.931], [-10.627, 4.229, 5.059], [-7.565, 4.234, 5.081], [-4.567, 4.238, 5.097], [-1.548, 4.236, 5.082], [-9.1, 3.052, 6.888], [-0.009, 3.063, 6.881], [-6.053, 3.029, 6.97], [-9.099, 5.621, 6.992], [-3.064, 3.045, 6.951], [-0.01, 5.64, 6.968], [-6.057, 5.652, 7.099], [-10.644, 4.443, 7.007], [-7.568, 4.436, 7.032], [-3.068, 5.657, 7.064], [-1.543, 4.454, 7.047], [-4.556, 4.432, 7.081], [-9.088, 1.445, 7.769], [-0.008, 1.458, 7.765], [-6.044, 1.458, 7.956], [-3.08, 1.465, 7.91], [-10.622, 1.473, 8.804], [-7.634, 1.458, 8.926], [-10.663, 4.328, 8.975], [-7.596, 4.302, 9.007], [-1.496, 1.466, 8.863], [-1.517, 4.373, 9.029], [-4.545, 1.458, 9.084], [-4.541, 4.362, 9.142], [-9.136, 4.328, 9.941], [-6.109, 4.345, 10.074], [-12.155, 4.413, 10.043], [-2.991, 4.404, 10.119], [-10.667, 1.512, 10.659], [-7.657, 1.478, 10.81], [-9.229, 0.109, 11.02], [-9.183, 2.776, 11.076], [-12.123, 2.766, 10.955], [-6.159, 2.735, 11.046], [-4.511, 1.695, 11.021], [-2.914, 2.773, 11.034], [-1.442, 1.521, 10.729], [-6.293, 0.074, 11.138], [-12.078, 0.201, 11.042], [-2.798, 0.137, 11.198], [-4.505, 1.364, 12.949], [-9.61, 4.894, 13.139], [-1.078, 1.565, 13.927], [-6.093, 5.577, 13.383], [-2.691, 0.053, 13.541], [-8.164, 0.574, 13.597], [-4.274, 4.312, 13.588], [-0.13, 3.274, 13.91], [-4.958, 2.706, 14.264], [-7.577, 3.162, 14.486], [-10.252, 5.375, 15.206], [-1.422, 4.755, 14.983], [-6.7, 4.985, 15.422], [-0.048, 0.653, 15.678], [0.171, 2.815, 16.05], [-8.241, 0.628, 15.836], [-4.003, 1.313, 16.503], [-10.192, 3.746, 16.834], [-1.844, 3.736, 16.833], [-5.963, 3.825, 17.045], [-1.94, 0.836, 18.092], [-5.979, 0.938, 18.134], [-10.051, 0.819, 18.236], [0.099, 5.198, 18.659], [-3.926, 5.262, 18.644], [-8.105, 5.178, 18.679], [0.072, 2.337, 19.804], [-3.935, 2.405, 19.716], [-8.036, 2.365, 19.759], [-10.052, 5.247, 20.912], [-1.947, 5.26, 20.862], [-5.973, 5.274, 20.836], [-10.04, 2.337, 21.953], [-1.95, 2.337, 21.934], [-5.978, 2.347, 21.92], [0.068, 3.783, 22.548], [-3.969, 3.798, 22.532], [-8.0, 3.789, 22.537], [0.076, 0.855, 23.61], [-3.968, 0.86, 23.609], [-8.01, 0.855, 23.604], [-10.048, 3.761, 24.73], [-1.946, 3.772, 24.731], [-5.987, 3.756, 24.721], [-10.044, 0.884, 25.798], [-1.936, 0.904, 25.796], [-5.997, 0.871, 25.788], [0.109, 5.261, 26.415], [-3.993, 5.243, 26.411], [-8.017, 5.232, 26.397], [0.116, 2.371, 27.481], [-3.976, 2.349, 27.459], [-8.031, 2.363, 27.44], [-9.98, 5.27, 28.594], [-1.953, 5.338, 28.636], [-6.054, 5.225, 28.571]]}, "structure_relaxed_in_r2scan": {"lattice_angstrom": [[0.0, 5.808, 0.0], [-12.153, 0.0, 0.0], [0.217, -0.689, 47.059]], "species": ["Si", "Si", "Si", "Si", "Si", "Si", "O", "Gd", "Gd", "Gd", "O", "Gd", "O", "O", "O", "Gd", "O", "Gd", "O", "Ga", "Ga", "O", "Ga", "O", "O", "Ga", "O", "O", "O", "O", "O", "O", "Ga", "Ga", "O", "Ga", "Ga", "Ga", "Ga", "Ga", "O", "O", "O", "O", "O", "O", "O", "O", "Ga", "Ga", "Ga", "Ga", "Ga", "Ga", "Ga", "Ga", "O", "O", "O", "O", "O", "O", "O", "O", "O", "O", "O", "O", "O", "O", "O", "O", "Ga", "Ga", "Ga", "Ga", "Ga", "Ga", "Ga", "Ga", "O", "O", "O", "O", "O", "O", "O", "O", "Ga", "Ga", "Ga", "Ga", "Ga", "Ga", "Ga", "Ga", "O", "O", "O", "O", "O", "O", "O", "O", "O", "O", "O", "O", "O", "O", "O", "O", "Ga", "Ga", "Ga", "Ga", "Ga", "Ga", "Ga", "Ga", "O", "O", "O", "O", "O", "O", "O", "O", "Ga", "Ga", "Ga", "Ga", "Ga", "Ga", "Ga", "Ga", "O", "O", "O", "O", "O", "O", "O", "O", "O", "O", "O", "O", "O", "O", "O", "Ga", "Ga", "O", "Ga", "Ga", "Ga", "Ga", "Ga", "Ga", "O", "O", "O", "O", "O", "O", "O", "O", "Ga", "Ga", "Ga", "Ga", "Ga", "Ga", "O", "O", "O", "O", "Ga", "O", "Ga", "O", "O", "O", "O", "Gd", "O", "Gd", "Gd", "O", "O", "Ga", "Ga", "Ga", "O", "O", "O", "Gd", "O", "Gd", "Ga", "Gd", "Gd", "Gd", "Si", "Si", "Si", "Si", "Si", "Si", "Gd", "Gd", "Gd", "Gd", "Gd", "Gd", "Si", "Si", "Si", "Si", "Si", "Si", "Gd", "Gd", "Gd", "Gd", "Gd", "Gd", "Si", "Si", "Si", "Si", "Si", "Si", "Gd", "Gd", "Gd", "Gd", "Gd", "Gd"], "cartesian_positions_angstrom": [[-2.265, 3.121, -17.263], [-6.267, 2.933, -17.248], [-10.188, 2.967, -17.081], [-11.998, 4.485, -16.63], [-4.407, 4.314, -16.584], [-8.222, 4.362, -16.52], [-2.159, 0.406, -16.015], [-4.185, 1.363, -15.662], [-0.272, 1.578, -15.602], [-8.276, 1.652, -15.022], [-6.239, 0.802, -14.401], [-2.016, 4.556, -14.491], [-9.117, 0.126, -13.659], [-0.493, 2.918, -13.685], [-0.513, 0.218, -13.624], [-10.812, 4.544, -13.768], [-3.275, 0.848, -13.564], [-7.37, 4.677, -13.548], [-9.028, 3.09, -13.204], [-1.65, 1.618, -12.961], [-5.094, 0.987, -12.835], [-2.97, 3.311, -12.696], [-4.57, 4.277, -12.839], [-5.841, 2.851, -12.736], [-10.72, 4.362, -11.232], [-9.092, 2.828, -11.289], [-7.584, 4.265, -11.101], [-10.693, 1.739, -11.055], [-1.491, 1.617, -11.047], [-7.605, 1.585, -11.012], [-4.532, 1.546, -10.935], [-1.422, 4.216, -10.788], [-6.152, 2.87, -10.804], [-2.978, 3.024, -10.766], [-4.543, 4.204, -10.768], [-12.06, 3.051, -10.704], [-10.63, 0.105, -10.149], [-7.634, 0.003, -10.049], [-1.474, 0.043, -9.974], [-4.56, 0.024, -9.88], [-9.161, 0.033, -9.042], [-9.121, 2.926, -9.007], [-12.087, 0.104, -9.0], [-6.134, 0.042, -8.967], [-2.991, 0.077, -8.946], [-6.088, 2.887, -8.897], [-3.012, 2.871, -8.857], [-12.124, 2.91, -8.834], [-7.65, 2.92, -7.918], [-10.554, 2.934, -7.874], [-4.567, 2.926, -7.855], [-1.497, 2.943, -7.806], [-9.119, 5.749, -7.065], [-12.114, 5.757, -7.047], [-6.108, 5.737, -7.034], [-3.026, 5.754, -7.017], [-4.558, 4.55, -7.006], [-7.617, 4.523, -6.996], [-10.619, 4.534, -6.965], [-1.496, 4.563, -6.966], [-7.614, 1.342, -6.89], [-10.612, 1.347, -6.874], [-4.562, 1.34, -6.876], [-1.503, 1.345, -6.859], [-3.043, 0.16, -5.039], [0.007, 0.161, -5.04], [-9.107, 0.16, -5.039], [-6.078, 0.156, -5.048], [-3.038, 2.77, -4.931], [0.0, 2.77, -4.931], [-9.115, 2.77, -4.931], [-6.076, 2.77, -4.931], [-1.519, 1.561, -4.864], [-10.634, 1.561, -4.864], [-7.596, 1.561, -4.864], [-4.557, 1.561, -4.864], [-3.038, 4.38, -4.054], [0.0, 4.38, -4.054], [-9.115, 4.38, -4.054], [-6.076, 4.38, -4.054], [-1.519, 4.423, -3.02], [-10.634, 4.423, -3.02], [-7.596, 4.423, -3.02], [-4.557, 4.423, -3.02], [-1.519, 1.426, -2.931], [-10.634, 1.426, -2.931], [-7.596, 1.426, -2.931], [-4.557, 1.426, -2.931], [0.0, 1.469, -1.897], [-9.115, 1.469, -1.897], [-6.076, 1.469, -1.897], [-3.038, 1.469, -1.897], [-1.519, 4.288, -1.087], [-10.634, 4.288, -1.087], [-7.596, 4.288, -1.087], [-4.557, 4.288, -1.087], [0.0, 3.079, -1.02], [-9.115, 3.079, -1.02], [-6.076, 3.079, -1.02], [-3.038, 3.079, -1.02], [0.0, 5.69, -0.913], [-9.115, 5.69, -0.913], [-6.076, 5.69, -0.913], [-3.038, 5.69, -0.913], [-1.519, 4.504, 0.913], [-10.634, 4.504, 0.913], [-7.596, 4.504, 0.913], [-4.557, 4.504, 0.913], [-1.519, 1.308, 1.02], [-10.634, 1.308, 1.02], [-7.596, 1.308, 1.02], [-4.557, 1.308, 1.02], [0.0, 0.099, 1.087], [-9.115, 0.099, 1.087], [-6.076, 0.099, 1.087], [-3.038, 0.099, 1.087], [-1.519, 2.918, 1.897], [-10.634, 2.918, 1.897], [-7.596, 2.918, 1.897], [-4.557, 2.918, 1.897], [0.0, 2.961, 2.931], [-9.115, 2.961, 2.931], [-6.076, 2.961, 2.931], [-3.038, 2.961, 2.931], [0.0, 5.772, 3.02], [-9.115, 5.772, 3.02], [-6.076, 5.772, 3.02], [-3.038, 5.772, 3.02], [-10.634, 0.006, 4.054], [-7.596, 0.006, 4.054], [-4.557, 0.006, 4.054], [-1.519, 0.006, 4.054], [0.0, 2.826, 4.864], [-9.115, 2.826, 4.864], [-6.076, 2.826, 4.864], [-3.038, 2.826, 4.864], [-10.634, 1.616, 4.931], [-7.596, 1.616, 4.931], [-4.557, 1.616, 4.931], [-1.519, 1.616, 4.931], [-10.628, 4.22, 5.02], [-7.572, 4.226, 5.039], [-4.569, 4.229, 5.05], [-1.541, 4.226, 5.037], [-9.103, 3.054, 6.85], [-0.008, 3.065, 6.841], [-6.063, 3.036, 6.914], [-9.101, 5.642, 6.922], [-3.059, 3.051, 6.893], [-0.008, 5.652, 6.895], [-6.063, 5.672, 7.022], [-10.64, 4.455, 7.0], [-7.571, 4.451, 7.024], [-3.064, 5.667, 6.979], [-1.54, 4.463, 7.037], [-4.56, 4.447, 7.074], [-9.088, 1.447, 7.77], [-0.007, 1.455, 7.749], [-6.056, 1.462, 7.944], [-3.084, 1.462, 7.877], [-10.628, 1.477, 8.772], [-7.637, 1.472, 8.903], [-10.661, 4.347, 8.928], [-7.595, 4.337, 8.962], [-1.503, 1.469, 8.81], [-1.516, 4.387, 8.975], [-4.545, 1.468, 9.014], [-4.544, 4.383, 9.065], [-9.134, 4.346, 9.923], [-6.102, 4.368, 10.051], [-12.156, 4.411, 10.02], [-3.0, 4.407, 10.078], [-10.672, 1.512, 10.652], [-7.658, 1.504, 10.826], [-9.23, 0.132, 10.958], [-9.197, 2.788, 11.018], [-12.135, 2.762, 10.881], [-6.144, 2.754, 10.973], [-4.521, 1.664, 11.008], [-2.926, 2.77, 10.949], [-1.456, 1.524, 10.695], [-6.22, 0.141, 11.044], [-12.101, 0.21, 10.974], [-2.83, 0.155, 11.118], [-4.487, 1.386, 12.909], [-9.63, 4.84, 13.112], [-1.072, 1.578, 13.924], [-6.076, 5.615, 13.379], [-2.659, 0.052, 13.527], [-8.185, 0.573, 13.505], [-4.276, 4.289, 13.529], [-0.106, 3.253, 13.998], [-4.942, 2.708, 14.267], [-7.607, 3.167, 14.481], [-10.214, 5.354, 15.195], [-1.381, 4.692, 14.912], [-6.77, 4.929, 15.366], [-0.008, 0.609, 15.717], [0.158, 2.8, 16.022], [-8.26, 0.654, 15.832], [-4.035, 1.239, 16.488], [-10.172, 3.72, 16.873], [-1.86, 3.687, 16.83], [-5.948, 3.792, 17.028], [-1.977, 0.818, 18.113], [-6.018, 0.907, 18.171], [-10.047, 0.817, 18.234], [0.108, 5.15, 18.675], [-3.921, 5.188, 18.675], [-8.068, 5.152, 18.687], [0.07, 2.322, 19.844], [-3.949, 2.385, 19.774], [-8.024, 2.379, 19.812], [-10.039, 5.233, 20.94], [-1.943, 5.246, 20.901], [-5.957, 5.254, 20.878], [-10.039, 2.272, 22.037], [-1.956, 2.29, 22.032], [-5.975, 2.308, 22.029], [0.079, 3.767, 22.615], [-3.97, 3.787, 22.609], [-8.001, 3.771, 22.613], [0.077, 0.81, 23.724], [-3.969, 0.821, 23.727], [-8.003, 0.808, 23.719], [-10.05, 3.717, 24.83], [-1.938, 3.731, 24.842], [-5.984, 3.709, 24.838], [-10.046, 0.882, 25.948], [-1.928, 0.892, 25.948], [-5.998, 0.842, 25.936], [0.108, 5.237, 26.542], [-3.974, 5.195, 26.546], [-8.022, 5.189, 26.532], [0.111, 2.365, 27.684], [-3.997, 2.344, 27.626], [-8.02, 2.353, 27.636], [-9.971, 5.313, 28.782], [-1.909, 5.321, 28.797], [-6.068, 5.225, 28.729]]}}, {"contact_face": "(100)", "contact_strains_percent": [5.6, 0.3], "area_angstrom2": 70.6, "formula": "Ga70Gd25O113Si18", "electron_barrier_eV": -0.0, "hole_barrier_eV": 4.19, "interface_energy_J_per_m2": -3.05, "rough_electron_barriers_at_the_semiconductors_upper_and_lower_faces_from_the_field_in_its_middle_eV": [0.09, -0.1], "k_mesh": [4, 2, 1], "largest_force_eV_per_angstrom": 0.07, "relaxation_settled": true, "thickest_mixed_layer_angstrom": 2.6, "contact_atoms": 43, "contact_atoms_over_3.6_angstrom_from_the_semiconductors": 18, "structure_from_the_learned_potential": {"lattice_angstrom": [[6.077, 0.0, 0.0], [0.0, 11.616, 0.0], [1.804, -5.379, 42.215]], "species": ["Si", "Si", "Si", "Si", "Si", "Si", "Gd", "Ga", "Gd", "O", "Gd", "Gd", "O", "Gd", "O", "O", "O", "O", "O", "Gd", "Ga", "Ga", "O", "O", "O", "O", "O", "O", "Ga", "O", "O", "O", "Ga", "Ga", "O", "Ga", "Ga", "Ga", "Ga", "Ga", "O", "O", "O", "O", "O", "O", "O", "O", "Ga", "Ga", "Ga", "Ga", "Ga", "Ga", "O", "O", "Ga", "Ga", "O", "O", "O", "O", "O", "O", "O", "O", "O", "O", "O", "O", "O", "O", "Ga", "Ga", "Ga", "Ga", "Ga", "Ga", "Ga", "Ga", "O", "O", "O", "O", "O", "O", "O", "O", "Ga", "Ga", "Ga", "Ga", "Ga", "Ga", "Ga", "Ga", "O", "O", "O", "O", "O", "O", "O", "O", "O", "O", "O", "O", "O", "O", "O", "O", "Ga", "Ga", "Ga", "Ga", "Ga", "Ga", "Ga", "Ga", "O", "O", "O", "O", "O", "O", "O", "O", "Ga", "Ga", "Ga", "Ga", "Ga", "Ga", "Ga", "Ga", "O", "O", "O", "O", "O", "O", "O", "O", "O", "O", "O", "O", "O", "O", "O", "O", "Ga", "Ga", "Ga", "Ga", "Ga", "Ga", "Ga", "Ga", "O", "O", "O", "O", "O", "O", "O", "O", "Ga", "Ga", "Ga", "Ga", "Ga", "Ga", "Ga", "Ga", "O", "O", "O", "O", "O", "O", "O", "O", "O", "Ga", "O", "Gd", "Ga", "Ga", "Gd", "O", "O", "O", "O", "O", "Gd", "Gd", "O", "Gd", "Gd", "Gd", "Si", "Si", "Si", "Si", "Si", "Si", "Gd", "Gd", "Gd", "Gd", "Gd", "Gd", "Si", "Si", "Si", "Si", "Si", "Si", "Gd", "Gd", "Gd", "Gd", "Gd", "Gd"], "cartesian_positions_angstrom": [[2.413, 0.311, -17.289], [2.753, 4.228, -17.081], [2.544, 7.977, -16.901], [1.214, 5.947, -16.506], [1.035, 2.424, -16.528], [1.309, 10.007, -16.38], [3.777, 2.005, -15.529], [0.226, 0.381, -15.473], [4.326, 6.163, -15.29], [5.492, 7.959, -15.265], [4.69, 9.735, -14.223], [1.414, 4.036, -13.951], [3.486, 0.296, -13.833], [1.278, 7.421, -13.725], [5.81, 5.541, -13.579], [2.987, 5.611, -13.546], [6.019, 0.198, -13.56], [3.405, 2.938, -13.414], [2.956, 8.927, -13.095], [1.764, 10.832, -12.948], [4.438, 4.479, -12.857], [4.697, 1.377, -12.872], [0.178, 9.099, -12.882], [5.888, 2.902, -12.804], [1.511, 7.393, -11.232], [1.581, 4.187, -11.134], [4.578, 7.427, -11.093], [4.518, 10.083, -11.062], [3.085, 8.668, -11.006], [1.578, 1.525, -11.041], [4.47, 4.257, -10.992], [4.489, 1.542, -11.008], [6.038, 8.759, -10.959], [0.107, 2.899, -10.869], [1.572, 10.124, -10.879], [2.979, 2.873, -10.71], [1.53, 5.843, -10.169], [4.551, 5.939, -10.007], [4.538, 11.523, -9.956], [1.526, 0.055, -9.846], [0.041, 5.819, -9.097], [2.998, 5.845, -9.069], [3.044, 8.683, -9.03], [-0.001, 8.706, -9.022], [0.013, 2.892, -8.975], [6.037, 0.104, -8.962], [3.07, 0.127, -8.925], [3.034, 2.898, -8.867], [1.528, 8.718, -7.956], [4.554, 8.72, -7.939], [4.587, 2.917, -7.841], [1.497, 2.93, -7.812], [0.008, 5.777, -7.068], [3.032, 5.764, -7.066], [1.519, 10.333, -7.086], [4.57, 4.563, -7.079], [6.069, 11.528, -7.002], [3.044, 11.528, -6.996], [4.557, 10.318, -7.047], [1.511, 4.554, -7.017], [4.561, 7.146, -6.965], [1.518, 7.158, -6.947], [1.506, 1.334, -6.897], [4.572, 1.342, -6.883], [-0.003, 5.962, -5.09], [0.003, 0.142, -5.07], [3.043, 5.958, -5.095], [3.036, 0.145, -5.073], [0.0, 8.578, -4.931], [0.0, 2.77, -4.931], [3.038, 8.578, -4.931], [3.038, 2.77, -4.931], [1.519, 7.369, -4.864], [1.519, 1.561, -4.864], [4.557, 7.369, -4.864], [4.557, 1.561, -4.864], [0.0, 4.38, -4.054], [0.0, 10.188, -4.054], [3.038, 4.38, -4.054], [3.038, 10.188, -4.054], [1.519, 4.423, -3.02], [1.519, 10.231, -3.02], [4.557, 4.423, -3.02], [4.557, 10.231, -3.02], [1.519, 7.234, -2.931], [1.519, 1.426, -2.931], [4.557, 7.234, -2.931], [4.557, 1.426, -2.931], [3.038, 7.276, -1.897], [3.038, 1.469, -1.897], [0.0, 7.276, -1.897], [0.0, 1.469, -1.897], [1.519, 4.288, -1.087], [1.519, 10.096, -1.087], [4.557, 4.288, -1.087], [4.557, 10.096, -1.087], [3.038, 3.079, -1.02], [3.038, 8.886, -1.02], [0.0, 3.079, -1.02], [0.0, 8.886, -1.02], [3.038, 5.69, -0.913], [3.038, 11.498, -0.913], [0.0, 5.69, -0.913], [0.0, 11.498, -0.913], [1.519, 4.504, 0.913], [1.519, 10.312, 0.913], [4.557, 4.504, 0.913], [4.557, 10.312, 0.913], [1.519, 7.116, 1.02], [1.519, 1.308, 1.02], [4.557, 7.116, 1.02], [4.557, 1.308, 1.02], [3.038, 5.907, 1.087], [3.038, 0.099, 1.087], [0.0, 5.907, 1.087], [0.0, 0.099, 1.087], [1.519, 2.918, 1.897], [1.519, 8.726, 1.897], [4.557, 2.918, 1.897], [4.557, 8.726, 1.897], [3.038, 2.961, 2.931], [3.038, 8.769, 2.931], [0.0, 2.961, 2.931], [0.0, 8.769, 2.931], [3.038, 5.772, 3.02], [3.038, 11.58, 3.02], [0.0, 5.772, 3.02], [0.0, 11.58, 3.02], [4.557, 5.814, 4.054], [4.557, 0.006, 4.054], [1.519, 5.814, 4.054], [1.519, 0.006, 4.054], [3.038, 2.826, 4.864], [3.038, 8.634, 4.864], [0.0, 2.826, 4.864], [0.0, 8.634, 4.864], [4.557, 1.616, 4.931], [4.557, 7.424, 4.931], [1.519, 1.616, 4.931], [1.519, 7.424, 4.931], [4.562, 4.236, 5.086], [4.559, 10.042, 5.083], [1.518, 4.232, 5.087], [1.517, 10.045, 5.084], [3.047, 3.044, 6.92], [3.031, 8.855, 6.918], [0.006, 8.856, 6.921], [6.069, 3.037, 6.933], [3.039, 11.453, 7.022], [6.068, 11.458, 7.035], [0.008, 5.635, 7.041], [3.034, 5.624, 7.046], [4.555, 10.245, 7.038], [1.513, 10.253, 7.044], [1.516, 4.428, 7.048], [4.562, 4.439, 7.048], [3.061, 1.455, 7.835], [3.024, 7.26, 7.832], [0.024, 7.264, 7.848], [6.058, 1.452, 7.868], [4.557, 7.251, 8.87], [1.536, 1.471, 8.898], [1.53, 7.279, 8.944], [4.542, 1.486, 8.974], [4.547, 10.186, 9.021], [1.514, 4.316, 9.047], [1.507, 10.156, 9.047], [4.565, 4.308, 9.065], [3.036, 10.154, 10.028], [3.035, 4.426, 10.047], [6.055, 10.154, 10.061], [6.08, 4.343, 10.072], [4.549, 7.272, 10.733], [1.507, 1.374, 10.747], [4.566, 1.408, 10.87], [1.523, 7.369, 10.852], [6.001, 8.532, 10.965], [3.119, 8.601, 11.051], [0.006, 0.14, 11.045], [0.077, 2.715, 11.084], [3.055, 5.989, 11.076], [2.985, 2.807, 11.097], [0.023, 5.925, 11.116], [2.998, 0.081, 11.164], [4.388, 1.605, 12.846], [3.26, 3.214, 13.08], [4.991, 4.208, 13.176], [0.853, 5.36, 13.263], [6.058, 2.474, 13.263], [1.824, 7.983, 13.337], [3.693, 11.251, 13.575], [2.522, 9.419, 14.27], [5.392, 10.129, 14.454], [5.809, 6.819, 14.593], [2.717, 6.594, 14.599], [2.137, 0.535, 14.755], [4.419, 4.955, 15.241], [4.315, 8.34, 15.266], [0.583, 4.517, 15.416], [1.097, 10.524, 15.717], [1.61, 2.535, 15.731], [1.288, 6.433, 16.356], [4.23, 2.608, 17.308], [4.168, 10.455, 17.485], [4.29, 6.584, 17.663], [2.713, 8.547, 17.971], [2.912, 4.57, 18.007], [2.748, 0.749, 17.989], [5.918, 0.746, 19.011], [5.888, 4.539, 19.091], [5.894, 8.56, 19.066], [2.854, 10.461, 20.264], [2.863, 2.656, 20.245], [2.792, 6.54, 20.246], [5.873, 10.475, 21.272], [5.854, 2.651, 21.279], [5.837, 6.528, 21.264], [1.283, 0.799, 21.935], [1.248, 4.548, 21.932], [1.242, 8.498, 21.868], [4.316, 0.779, 22.977], [4.244, 4.537, 22.939], [4.294, 8.52, 22.898], [1.248, 10.448, 24.062], [1.27, 2.694, 24.37], [1.187, 6.522, 24.039]]}, "structure_relaxed_in_r2scan": {"lattice_angstrom": [[6.077, 0.0, 0.0], [0.0, 11.616, 0.0], [1.637, -5.393, 42.327]], "species": ["Si", "Si", "Si", "Si", "Si", "Si", "Gd", "Ga", "Gd", "O", "Gd", "Gd", "O", "Gd", "O", "O", "O", "O", "O", "Gd", "Ga", "Ga", "O", "O", "O", "O", "O", "O", "Ga", "O", "O", "O", "Ga", "Ga", "O", "Ga", "Ga", "Ga", "Ga", "Ga", "O", "O", "O", "O", "O", "O", "O", "O", "Ga", "Ga", "Ga", "Ga", "Ga", "Ga", "O", "O", "Ga", "Ga", "O", "O", "O", "O", "O", "O", "O", "O", "O", "O", "O", "O", "O", "O", "Ga", "Ga", "Ga", "Ga", "Ga", "Ga", "Ga", "Ga", "O", "O", "O", "O", "O", "O", "O", "O", "Ga", "Ga", "Ga", "Ga", "Ga", "Ga", "Ga", "Ga", "O", "O", "O", "O", "O", "O", "O", "O", "O", "O", "O", "O", "O", "O", "O", "O", "Ga", "Ga", "Ga", "Ga", "Ga", "Ga", "Ga", "Ga", "O", "O", "O", "O", "O", "O", "O", "O", "Ga", "Ga", "Ga", "Ga", "Ga", "Ga", "Ga", "Ga", "O", "O", "O", "O", "O", "O", "O", "O", "O", "O", "O", "O", "O", "O", "O", "O", "Ga", "Ga", "Ga", "Ga", "Ga", "Ga", "Ga", "Ga", "O", "O", "O", "O", "O", "O", "O", "O", "Ga", "Ga", "Ga", "Ga", "Ga", "Ga", "Ga", "Ga", "O", "O", "O", "O", "O", "O", "O", "O", "O", "Ga", "O", "Gd", "Ga", "Ga", "Gd", "O", "O", "O", "O", "O", "Gd", "Gd", "O", "Gd", "Gd", "Gd", "Si", "Si", "Si", "Si", "Si", "Si", "Gd", "Gd", "Gd", "Gd", "Gd", "Gd", "Si", "Si", "Si", "Si", "Si", "Si", "Gd", "Gd", "Gd", "Gd", "Gd", "Gd"], "cartesian_positions_angstrom": [[2.691, 0.277, -17.247], [2.877, 4.175, -17.091], [2.658, 7.951, -16.853], [1.334, 5.903, -16.516], [1.223, 2.275, -16.542], [1.558, 10.034, -16.316], [3.957, 2.014, -15.475], [0.209, 0.26, -15.542], [4.376, 6.111, -15.318], [5.581, 7.987, -15.323], [4.616, 9.721, -14.297], [1.402, 4.031, -14.034], [3.451, 0.342, -13.772], [1.287, 7.436, -13.798], [5.857, 5.588, -13.499], [3.035, 5.6, -13.539], [5.965, 0.232, -13.619], [3.266, 2.928, -12.933], [2.941, 8.951, -12.995], [1.714, 10.897, -12.93], [4.46, 4.499, -12.846], [4.671, 1.358, -12.801], [0.11, 9.095, -12.862], [5.838, 2.906, -12.801], [1.499, 7.414, -11.156], [1.519, 4.215, -11.041], [4.561, 7.447, -11.016], [4.509, 10.078, -10.964], [3.067, 8.685, -11.013], [1.53, 1.511, -11.014], [4.516, 4.302, -10.947], [4.542, 1.509, -10.938], [6.027, 8.761, -10.966], [0.078, 2.923, -10.863], [1.54, 10.12, -10.825], [2.957, 2.892, -10.891], [1.513, 5.86, -10.126], [4.547, 5.941, -9.981], [4.538, 11.532, -9.899], [1.514, 0.064, -9.831], [0.027, 5.851, -9.026], [2.994, 5.861, -9.021], [3.03, 8.696, -8.971], [-0.009, 8.719, -8.968], [0.0, 2.89, -8.946], [6.044, 0.087, -8.894], [3.05, 0.1, -8.876], [3.026, 2.89, -8.95], [1.515, 8.725, -7.93], [4.545, 8.723, -7.924], [4.548, 2.91, -7.89], [1.517, 2.925, -7.868], [0.002, 5.752, -7.067], [3.026, 5.753, -7.066], [1.512, 10.32, -6.987], [4.552, 4.538, -7.039], [6.066, 11.525, -6.987], [3.036, 11.523, -6.981], [4.551, 10.311, -6.974], [1.513, 4.531, -6.992], [4.555, 7.145, -6.908], [1.512, 7.154, -6.893], [1.512, 1.345, -6.864], [4.555, 1.349, -6.856], [-0.006, 5.962, -5.056], [-0.001, 0.155, -5.034], [3.039, 5.963, -5.057], [3.035, 0.156, -5.032], [0.0, 8.578, -4.931], [0.0, 2.77, -4.931], [3.038, 8.578, -4.931], [3.038, 2.77, -4.931], [1.519, 7.369, -4.864], [1.519, 1.561, -4.864], [4.557, 7.369, -4.864], [4.557, 1.561, -4.864], [0.0, 4.38, -4.054], [0.0, 10.188, -4.054], [3.038, 4.38, -4.054], [3.038, 10.188, -4.054], [1.519, 4.423, -3.02], [1.519, 10.231, -3.02], [4.557, 4.423, -3.02], [4.557, 10.231, -3.02], [1.519, 7.234, -2.931], [1.519, 1.426, -2.931], [4.557, 7.234, -2.931], [4.557, 1.426, -2.931], [3.038, 7.276, -1.897], [3.038, 1.469, -1.897], [0.0, 7.276, -1.897], [0.0, 1.469, -1.897], [1.519, 4.288, -1.087], [1.519, 10.096, -1.087], [4.557, 4.288, -1.087], [4.557, 10.096, -1.087], [3.038, 3.079, -1.02], [3.038, 8.886, -1.02], [0.0, 3.079, -1.02], [0.0, 8.886, -1.02], [3.038, 5.69, -0.913], [3.038, 11.498, -0.913], [0.0, 5.69, -0.913], [0.0, 11.498, -0.913], [1.519, 4.504, 0.913], [1.519, 10.312, 0.913], [4.557, 4.504, 0.913], [4.557, 10.312, 0.913], [1.519, 7.116, 1.02], [1.519, 1.308, 1.02], [4.557, 7.116, 1.02], [4.557, 1.308, 1.02], [3.038, 5.907, 1.087], [3.038, 0.099, 1.087], [0.0, 5.907, 1.087], [0.0, 0.099, 1.087], [1.519, 2.918, 1.897], [1.519, 8.726, 1.897], [4.557, 2.918, 1.897], [4.557, 8.726, 1.897], [3.038, 2.961, 2.931], [3.038, 8.769, 2.931], [0.0, 2.961, 2.931], [0.0, 8.769, 2.931], [3.038, 5.772, 3.02], [3.038, 11.58, 3.02], [0.0, 5.772, 3.02], [0.0, 11.58, 3.02], [4.557, 5.814, 4.054], [4.557, 0.006, 4.054], [1.519, 5.814, 4.054], [1.519, 0.006, 4.054], [3.038, 2.826, 4.864], [3.038, 8.634, 4.864], [0.0, 2.826, 4.864], [0.0, 8.634, 4.864], [4.557, 1.616, 4.931], [4.557, 7.424, 4.931], [1.519, 1.616, 4.931], [1.519, 7.424, 4.931], [4.56, 4.231, 5.042], [4.559, 10.031, 5.037], [1.519, 4.225, 5.038], [1.519, 10.034, 5.036], [3.044, 3.056, 6.867], [3.033, 8.856, 6.875], [0.013, 8.857, 6.876], [6.07, 3.048, 6.875], [3.038, 11.466, 6.943], [6.072, 11.471, 6.949], [0.017, 5.667, 6.967], [3.034, 5.659, 6.974], [4.557, 10.256, 7.027], [1.516, 10.261, 7.036], [1.52, 4.45, 7.037], [4.566, 4.469, 7.037], [3.052, 1.459, 7.811], [3.022, 7.268, 7.856], [0.054, 7.271, 7.863], [6.054, 1.454, 7.837], [4.575, 7.262, 8.836], [1.527, 1.473, 8.842], [1.542, 7.3, 8.958], [4.54, 1.486, 8.909], [4.553, 10.196, 8.959], [1.51, 4.348, 8.986], [1.51, 10.169, 8.988], [4.562, 4.338, 8.989], [3.041, 10.168, 9.996], [3.034, 4.443, 10.009], [6.057, 10.16, 10.029], [6.071, 4.357, 10.034], [4.576, 7.276, 10.718], [1.49, 1.41, 10.716], [4.564, 1.436, 10.841], [1.569, 7.403, 10.976], [6.015, 8.553, 10.931], [3.165, 8.621, 10.991], [-0.01, 0.157, 10.967], [0.059, 2.734, 11.0], [3.084, 6.003, 11.014], [2.996, 2.809, 10.996], [-0.001, 5.924, 11.074], [2.986, 0.107, 11.08], [4.348, 1.591, 12.795], [3.223, 3.198, 13.024], [4.957, 4.152, 13.182], [0.863, 5.231, 13.25], [5.974, 2.375, 13.412], [1.622, 7.892, 13.462], [3.592, 11.218, 13.571], [2.403, 9.357, 14.281], [5.328, 10.173, 14.463], [6.118, 7.088, 14.446], [2.757, 6.517, 14.55], [2.106, 0.551, 14.795], [4.342, 4.84, 15.306], [4.312, 8.327, 15.234], [0.533, 4.544, 15.367], [1.05, 10.524, 15.823], [1.582, 2.519, 15.869], [1.327, 6.412, 16.373], [4.314, 2.562, 17.306], [4.197, 10.382, 17.535], [4.305, 6.564, 17.648], [2.703, 8.542, 17.996], [2.905, 4.518, 18.024], [2.763, 0.699, 18.0], [5.974, 0.705, 19.058], [5.928, 4.495, 19.12], [5.957, 8.5, 19.115], [2.849, 10.424, 20.312], [2.899, 2.61, 20.281], [2.81, 6.488, 20.282], [5.886, 10.435, 21.353], [5.86, 2.608, 21.367], [5.831, 6.484, 21.331], [1.282, 0.758, 22.029], [1.241, 4.508, 22.0], [1.237, 8.461, 21.913], [4.313, 0.728, 23.084], [4.234, 4.517, 23.036], [4.274, 8.455, 22.994], [1.218, 10.366, 24.176], [1.234, 2.68, 24.549], [1.188, 6.52, 24.077]]}}], "notes_on_the_results": {"notes": ["in cells 1 and 2 one or more of the contact's atoms have at least four O neighbours, as in their oxide, which the mixed layer's thickness can miss; the barrier is that of this reacted interface", "in cells 1 and 2 the two interfaces together hold much more O than the semiconductor's formula gives, as the search could add and remove atoms; a real contact with less O to draw on could have another barrier", "at electron barriers under 0.31 eV the Fermi level is inside r²SCAN's own conduction band, whose electrons may hold the barrier up", "in all of its cells the two crystals have mixed, so the interface isn't abrupt: the barrier there is that of the mixed layer found, and not of the contact's own crystal and face, and the interface energy includes the heat of that reaction, as far as this thin cell and short search let it go", "the search could add or remove atoms at the chemical potentials given, as if from a reservoir, and the interface energy includes what that gained; had the two crystals been their only source, with pure elements left over, the same cells would give −0.70 J/m², or less if those elements reacted in turn", "the valence edge is the highest level on the k-mesh, without spin–orbit coupling, so the gap and the hole barrier may be a little over this method's converged values"]}, "run_times": ["structure search with the learned potential PET-MAD, 2 runs (226 to 240 atoms): 1,302 to 1,478 s each on 16 vCPUs (AMD EPYC).", "r²SCAN relaxation in our DFT code, 2 runs (226 to 240 atoms): 2,881 to 3,404 s each on 16 vCPUs (AMD EPYC).", "r²SCAN single point in our DFT code (240 atoms): 981 s on 60 vCPUs (Intel Xeon).", "r²SCAN single point in our DFT code (226 atoms): 1,040 s on 16 vCPUs (AMD EPYC)."]}